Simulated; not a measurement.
{"formula": "PaPuMoO6", "space_group": "P-31c", "property": "refractive index and optical absorption", "method": {"name": "r²SCAN by independent particles, moved to HSE06's gap, without excitons, local fields, phonons or spin–orbit coupling", "program": "dft", "known_error": "We have no test on magnets, and in our tests on 54 other crystals with direct gaps over 1.2 eV, it missed the refractive index measured below the gap by 3% on average."}, "notes": ["Spin–orbit coupling, which is left out, splits a partly filled f shell, and may change the gap and this spectrum markedly.", "The onsets share the error of HSE06's gap. We have no test on such magnets, and in our tests on four magnetic dioxides of actinides HSE06 missed the measured gap by 0.3 eV on average.", "The remaining notes are on the crystal's structure and ground state.", "Few compounds of Pa have been made, so a missing competing phase is likelier than usual.", "A partly filled 5f shell has several states in r²SCAN, and a calculation can end in one that is up to 0.1 eV per atom above the lowest, with another gap and another ranking of the magnetic orders.", "r²SCAN puts the filled 5f levels of plutonium too high and the empty ones too low, so the real gap may be much wider than r²SCAN's, as it was by 1.5 to 2 eV in our tests of three dioxides.", "The ground state's two gaps alone don't show whether spin–orbit coupling has inverted the bands.", "r²SCAN can choose the wrong magnetic order, or give one to a crystal that really has none."], "caution": "Some of these results are doubtful; see the notes after them.", "values": {"refractive_index_at_long_wavelengths": 3.21, "electronic_permittivity": 10.3, "refractive_index_at_589_nm": 0.88, "refractive_index_at_589_nm_by_polarisation": {"across c": 1.09, "along c": 0.5}, "birefringence_at_long_wavelengths": 0.12, "birefringence_at_589_nm": 0.587, "abbe_number": null, "onset_of_direct_absorption_at_1_per_μm_eV": 1.03, "onset_above_band_gap_eV": 0.1, "onset_of_direct_absorption_at_10_per_μm_eV": 1.09, "direct_absorption_at_589_nm_per_μm": 34, "efficiency_of_an_ideal_solar_cell_0.5_μm_thick_by_direct_absorption_percent": 27.3}, "structure": {"cell": {"a": 5.506, "c": 9.821}, "sites": [["Pa", "2c", "1/3", "2/3", 0.25], ["Pu", "2b", 0, 0, 0], ["Mo", "2d", "2/3", "1/3", 0.25], ["O", "12i", 0.0169, 0.3505, 0.6357]], "relaxed_in": "r²SCAN", "starting_structure": "a calculated one from the Alexandria database"}, "ground_state": {"method": "r²SCAN", "program": "dft", "energy_above_hull_meV_per_atom": 189, "magnetic_order": "ferromagnetic"}, "notes_on_the_results": {"notes": ["Every transition is moved up by 0.82 eV, which makes the least direct gap 1.02 eV, as in HSE06. The band gap in HSE06 is 0.92 eV, and without phonons nothing is absorbed between the two.", "The transition across r²SCAN's least direct gap, at M, is forbidden or nearly so: its Kane energy 2|p|²/m is under 0.01 eV. No transition at that point up to 3.0 eV higher has a mean Kane energy of 1 eV. But absorption is strong just above that gap, so the transition across the least direct gap doesn't describe the edge.", "Up to 8 eV, the mean ε₂, smoothed by 0.1 eV, has peaks of 17 at 1.5 eV, 1.8 at 2.9 eV, 2.1 at 4.0 eV and 4.9 at 6.1 eV.", "Light of 589 nm lies above the direct gap, so the index there is the real part of a complex one, which we haven't tested and which can change fast with the wavelength. The mean index rises by 0.0928 from 656 to 486 nm, for an Abbe number of -1.3, which doesn't count, since the crystal absorbs at or near those wavelengths.", "Sunlight (AM1.5G) offers 51.9 mA/cm² above the band gap of 0.92 eV, of which a film 500 nm thick on a mirror, with no reflection at its front, absorbs 46.6 by direct transitions. With only the radiative loss of a perfect absorber with that gap, a film's efficiency would be 27.3%. That is as uncertain as the absorption near the edge.", "The shift exceeds the gap that it corrects, so the strength of the absorption near the edge is uncertain. Where that absorption is strong, the index is uncertain too, even at long wavelengths. In a magnet one shift for all transitions is crude, and those within an ion's own shell, which colour many such crystals, are missing. With Pa and Pu, spin–orbit coupling could lower the edge by anything from almost nothing to about 1.2 eV, and no value from this spectrum is corrected for that. If p, d or f levels of Pa and Pu form a band edge, spin–orbit coupling mixes them, which can brighten a weak or forbidden transition, though not one that parity forbids. r²SCAN misplaces the f levels of Pa and Pu, so the transitions from or to them are unreliable.", "HSE06 can hold up moments and open a false gap in a compound of a 4d or 5d metal that is really a metal, as many ruthenates and molybdates are.", "The remaining notes are on the crystal's structure and ground state.", "The ground state's moments on plutonium are the spins alone, without the orbital moments that spin–orbit coupling brings. The real moments on plutonium, and their order, may be quite different, or they may vanish."]}, "run_times": {"this_property": ["HSE06 single point with band energies, 3 runs (18 atoms, 48 k-points, spin-polarised): from 2.7 min (bands at 1 k-point) to 13 min (bands at 4 k-points) on 16 vCPUs, summing to 20 min.", "PBEsol+U single point, 2 runs (18 atoms, 12 k-points, spin-polarised): 15 to 69 s each on 4 vCPUs (AMD EPYC).", "PBEsol+U search for the lowest filling of the orbitals (18 atoms, 12 k-points, spin-polarised, light settings): 3.5 min on 4 vCPUs (AMD EPYC).", "r²SCAN single point with independent-particle optics, 2 runs (18 atoms, 192 k-points, spin-polarised): 57 s (1 k-point for the optics, 80 empty bands) and 6.5 min (113 empty bands, k·p interpolation between the k-points) on 16 vCPUs.", "Together these used 7.8 vCPU-hours."]}}